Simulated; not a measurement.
{"formula": "Ag2NiCl4", "space_group": "Cmmm", "property": "relaxed structure and formation energy", "method": {"name": "r²SCAN+U (U = 2.4 eV on Ni)", "program": "dft", "known_error": "On oxides and halides with a U in our tests, it missed measured formation enthalpies by 0.03 eV per atom and volumes by 1% on average. Its competing phases and elements may have used any of our builds. Put on one zero, their energies agreed within 0.13 meV per atom in nine of ten, but about one magnetic run in fifty ended in another state."}, "notes": ["A learned potential took the relaxation's first steps, and DFT finished it. No distortion of lower symmetry was looked for, except any that an order of spins or orbitals brings, so the crystal may be unstable against one.", "The hull is built from a list of measured and predicted phases of these elements, in the same method. Most of those were relaxed by a learned potential and then loosely by DFT, which in a few left the potential's cell as it was.", "The energies of the metals with a U, and of O₂, F₂ and Cl₂, each have a shift that is fitted to measured formation enthalpies.", "A label such as Cl1 counts that element's sites, in the structure's order.", "The formation energy is relative to fcc Ag, Ni's fitted energy and Cl₂'s fitted energy.", "Its gap is called direct or indirect in the zone of the magnetic cell, which is twice as large as the crystal's primitive cell and folds its bands.", "In our tests on five chlorides and bromides, the gap in r²SCAN with a U was up to 1.5 eV too narrow.", "r²SCAN+U can choose the wrong magnetic order, or give one to a crystal that really has none."], "values": {"formation_energy_eV_per_atom": -0.785, "energy_above_hull_meV_per_atom": 22, "band_gap_eV": 1.71, "gap_is_direct": false, "least_direct_gap_eV": 1.82, "density_g_per_cm3": 4.29, "volume_Å3_per_atom": 22.99, "magnetic_order": "antiferromagnetic", "kind_of_order_is_decided_in_this_method": true, "net_moment_μB_per_formula_unit": 0.0, "dimensions_of_bonding": 3, "is_polar": false, "nearest_neighbours_Å": {"Ni–Cl": 2.43, "Ag–Cl": 2.75}, "neighbours": {"Ag": "6 Cl at 2.75 Å [AgCl₆ octahedron, angles 78 to 102°]", "Ni": "6 Cl (2 at 2.43 and 4 at 2.45 Å) [NiCl₆ octahedron, angles 85 to 95°]", "Cl1": "2 Ni at 2.45 Å (95° apart) and 2 Ag at 2.75 Å", "Cl2": "1 Ni at 2.43 Å and 4 Ag at 2.75 Å"}, "shortest_distances_of_other_pairs_Å": {"Ag–Ag": 3.6, "Ni–Ni": 3.6, "Ag–Ni": 3.85}, "lowest_mixture_of_other_formulas": [{"formula": "AgCl", "space_group": "Fm-3m", "share_of_atoms": 0.571, "formation_energy_eV_per_atom": -0.63, "structure_is_from": "the Materials Project"}, {"formula": "NiCl2", "space_group": "R-3m", "share_of_atoms": 0.429, "formation_energy_eV_per_atom": -1.044, "structure_is_from": "the Materials Project"}], "energy_above_that_mixture_meV_per_atom": 22}, "structure": {"cell": {"a": 8.228, "b": 10.869, "c": 3.599}, "sites": [["Ag", "4e", 0.25, 0.25, 0], ["Ni", "2c", 0.5, 0, 0.5], ["Cl", "4g", 0.2981, 0, 0], ["Cl", "4j", 0, 0.2761, 0.5]], "relaxed_in": "r²SCAN+U (U = 2.4 eV on Ni)", "before_relaxation": {"source": "a calculated one, made by putting other elements into a structure from the Materials Project or the Crystallography Open Database and relaxing it with the learned potential PET-OMat", "space_group": "Cmmm", "cell": {"a": 8.197, "b": 11.071, "c": 3.611}, "sites": [["Ag", "4e", 0.25, 0.25, 0], ["Ni", "2c", 0.5, 0, 0.5], ["Cl", "4g", 0.3006, 0, 0], ["Cl", "4j", 0, 0.2808, 0.5]]}}, "notes_on_the_results": {"notes": ["Through its 6 Cl, Ag shares edges with 4 Ag and 4 Ni, and corners with 6 Ag (Ag–Cl–Ag 163 to 168°). Through its 6 Cl, Ni shares edges with 8 Ag and 2 Ni.", "Another structure of this formula, one built by analogy with a form of Ag₂PdCl₄, in space group Cmce, lies 86 meV per atom above the crystal.", "Occupations of the d shells' natural orbitals, out of 1 for each spin, with U = 2.4 eV on Ni: Ni, majority 1.00 × 5 and minority 1.00 × 3, 0.16 × 2."]}, "run_times": {"relaxation_and_ground_state": ["r²SCAN+U single point, 15 runs: from 5 s (7 atoms, 48 k-points, spin-polarised, light settings) to 38 s (28 atoms, 16 k-points, spin-polarised, light settings) on 4 vCPUs (AMD EPYC), summing to 3.5 min.", "r²SCAN+U single point (14 atoms, 128 k-points, spin-polarised): 9 s on 16 vCPUs (AMD EPYC).", "r²SCAN+U relaxation (7 atoms, 72 k-points, spin-polarised, 5 steps): 16 s on 4 vCPUs (AMD EPYC).", "r²SCAN+U single point with band energies, 3 runs (14 atoms, 128 k-points, spin-polarised): from 32 s (bands at 25 k-points) to 46 s (bands at 71 k-points) on 16 vCPUs (Intel Xeon), summing to 2.0 min.", "Together these used 49 vCPU-minutes."]}}